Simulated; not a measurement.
{"formula": "Sr2PaO4", "space_group": "Pbam", "property": "electric field gradients and quadrupole couplings", "method": {"name": "r²SCAN", "program": "dft", "known_error": "In our tests on 74 crystals, none a known magnet or with a U, 83 quadrupole couplings lay typically 10% from the measured ones, but small ones can be far off, and in four salts with nearly degenerate d orbitals Fe's Mössbauer splittings were mostly 1.6 to 3 times too large."}, "notes": ["The gradients are for atoms at rest. Vzz is the tensor's principal value of largest size. A coupling is the size of eQVzz/h, for the isotope's tabulated quadrupole moment Q (Stone, IAEA, INDC(NDS)-0833, 2021). A site's number counts its element's sites in the structure's order.", "Spin–orbit coupling is left out, which can move the gradients at and beside Pa. In our tests it moved some heavy elements' by next to nothing, and Bi's in Bi₂Se₃ by over half.", "The gradients are those of the magnetic state, whose order, uneven filling of the orbitals or slight distortion can give a site a gradient or an asymmetry that the structure's symmetry forbids. Where it makes a site's atoms differ, the largest is given. An NQR line leaves out the hyperfine field of that order, which would split it.", "The remaining notes are on the crystal's structure and ground state.", "Few compounds of Pa have been made, so a missing competing phase is likelier than usual.", "A partly filled 5f shell has several states in r²SCAN, and a calculation can end in one that is up to 0.1 eV per atom above the lowest, with another gap and another ranking of the magnetic orders.", "r²SCAN puts the filled 5f levels of protactinium too high and the empty ones too low, so the real gap may be much wider than r²SCAN's, as it was by 1.5 to 2 eV in our tests of three dioxides.", "The ground state's two gaps alone don't show whether spin–orbit coupling has inverted the bands.", "r²SCAN can choose the wrong magnetic order, or give one to a crystal that really has none."], "caution": "Some of these results are doubtful; see the notes after them.", "structure": {"cell": {"a": 6.142, "b": 10.38, "c": 3.637}, "sites": [["Sr", "4g", 0.0619, 0.3205, 0], ["Pa", "2b", 0, 0, 0.5], ["O", "4g", 0.2206, 0.0478, 0], ["O", "4h", 0.145, 0.8059, 0.5]], "relaxed_in": "r²SCAN", "starting_structure": "a calculated one from the Alexandria database"}, "values": {"sites": {"Sr": {"Vzz_1e21_V_per_m2": -4.73, "asymmetry": 0.83, "isotope": "87Sr", "quadrupole_coupling_size_MHz": 34.9, "highest_NQR_line_MHz": 5.47}, "Pa": {"Vzz_1e21_V_per_m2": null}, "O1": {"Vzz_1e21_V_per_m2": 1.31, "asymmetry": 0.12, "Vzz_axis": "at 77° to its shortest bond (to Pa)", "isotope": "17O", "quadrupole_coupling_size_MHz": 0.811, "highest_NQR_line_MHz": 0.243}, "O2": {"Vzz_1e21_V_per_m2": -1.9, "asymmetry": 0.2, "Vzz_axis": "towards a neighbouring Pa", "isotope": "17O", "quadrupole_coupling_size_MHz": 1.17, "highest_NQR_line_MHz": 0.35}}}, "ground_state": {"method": "r²SCAN", "program": "dft", "energy_above_hull_meV_per_atom": 0, "magnetic_order": "antiferromagnetic"}, "notes_on_the_results": {"notes": ["In 10²¹ V/m², Vzz comes out as +51.3 (asymmetry 0.03) at Pa. That isn't given as a value, since the f shell may be partly filled, and this calculation can't be relied on for which of its orbitals are filled.", "By Löwdin's projections, O1's p orbital along the axis of Vzz holds 1.63 electrons, and the two across it 1.63 each on average; O2's p orbital along the axis of Vzz holds 1.64 electrons, and the two across it 1.64 each on average. These counts move charge from anions to cations, so they compare only between sites with like neighbours, and to about 0.03 electron. In our tests an imbalance of under 0.2 electron followed the gradient poorly.", "Where the asymmetry is near 1, Vzz's sign and axis say little.", "The remaining notes are on the crystal's structure and ground state.", "The ground state's moments on protactinium are the spins alone, without the orbital moments that spin–orbit coupling brings. The real moments on protactinium, and their order, may be quite different, or they may vanish."]}, "run_times": {"this_property": ["r²SCAN single point with electric field gradients (28 atoms, 192 k-points, spin-polarised): 3.2 min on 16 vCPUs (Intel Xeon).", "r²SCAN single point (28 atoms, 192 k-points, spin-polarised): 3.2 min on 16 vCPUs (Intel Xeon).", "Together these used 1.7 vCPU-hours."]}}